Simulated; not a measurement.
{"formula": "Zr2TiInC", "space_group": "P4/mmm", "property": "magnetic moments under pressure", "method": {"name": "r²SCAN, from cells of slightly less and more volume with the shape and atoms relaxed, at 0 K", "program": "dft", "known_error": "In our tests of r²SCAN on three strongly magnetic metals, the net moment's fall with pressure was within 12% of the measured one in two of them, but three times too small in YFe₂, and in 29 crystals whose d ln m/d ln V was 1 or more, another meta-GGA found no magnetic order in half, and typically differed by a factor of two in the rest."}, "notes": ["The remaining notes are on the crystal's structure and ground state.", "r²SCAN can give a metal moments that are too large, or that the real one lacks, and can choose the wrong order."], "caution": "The crystal's structure or ground state is in some doubt; see the notes after the results.", "values": {"log_moment_slope_with_log_volume": 2.55, "hydrostatic_bulk_modulus_GPa": 139}, "structure": {"cell": {"a": 4.605, "c": 4.21}, "sites": [["Zr", "2e", 0, 0.5, 0.5], ["Ti", "1a", 0, 0, 0], ["In", "1c", 0.5, 0.5, 0], ["C", "1b", 0, 0, 0.5]], "relaxed_in": "r²SCAN", "starting_structure": "a calculated one from the Alexandria database"}, "ground_state": {"method": "r²SCAN", "program": "dft", "energy_above_hull_meV_per_atom": 23, "magnetic_order": "ferromagnetic", "kind_of_order_is_decided_in_this_method": false}, "notes_on_the_results": {"notes": ["With 2% less and more volume (steps of 0.02 in ln V), and the shape and atoms relaxed, in the same magnetic order, the pressure changes by +2.90 and −2.67 GPa, which is a bulk modulus of 139 GPa. Each 1% of volume changes a by 0.35% and c by 0.31%.", "The integral of the spin density's size, which is 0.24 μB per atom, changes by −5.08% when squeezed and by +5.11% when stretched, so d ln m/d ln V is 2.55. The net moment changes by −0.046 and +0.046 μB per formula unit.", "The remaining notes are on the crystal's structure and ground state.", "The magnetic order is undecided, since the lowest states are too close to rank with confidence."]}, "run_times": {"this_property": ["r²SCAN relaxation in a fixed cell, 5 runs (5 atoms, 972 k-points, spin-polarised, 1 step): 8 to 10 s each on 16 vCPUs (AMD EPYC), summing to 46 s."]}}